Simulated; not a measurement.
{"formula": "Dy2O3", "space_group": "C2/m", "property": "point defect", "of": {"defect": "interstitial O"}, "method": {"name": "DD-RSH-CAM supercell at one k-point, with the atoms held where r²SCAN left them after a search in PBEsol, and corrected for its size", "program": "VASP 6.6.1, with our DFT code for the band gap and the permittivities, and pydefect 0.10.1 for the correction", "known_error": "This sort of defect wasn't checked systematically, but donors' levels deeper than 0.1 eV were 0.4 eV from measured ones on average, and anion vacancies' 0.2 eV."}, "notes": ["Charges from +2 to −2 were calculated, in a supercell of 75 atoms whose images lie 10.2 Å apart. There, at one mean-value k-point, away from Γ, VASP relaxed 19 defect structures with PBEsol, and then, with r²SCAN, the best at each charge that the defect held. A relaxation stops, often at its first step in the second functional, once it is predicted to gain under 4 meV more in the first or 8 meV in the second, and that gain is counted. One that runs out of steps may have up to 50 meV left. The size correction (after Kumagai and Oba) uses a static permittivity of 18 to 28 by axis.", "VASP then ran DD-RSH-CAM on five of the defect's structures and on the perfect cell, with the atoms held. Those are the states that were stable in r²SCAN or might become so, and the hybrid hasn't tested any other charge. The valence-band top is the perfect cell's highest level, moved by r²SCAN's step from its k-point to the true top, and the gap of 6.8 eV is DD-RSH-CAM's by our DFT code. The 4f electrons of Dy are held in the core, so any band edge, level or trapping that they would bring is left out. DD-RSH-CAM's share of exact exchange falls from 100% at short range to 24% at long range, which is the inverse of the crystal's electronic permittivity, and is half way between at 0.3 Å.", "Each charge's spin was chosen in PBEsol, at a k-point that splits degenerate levels, so a higher one may be the true one. Only its likeliest places were calculated, so a lower one may have been missed. Only the nearest neighbours are listed, so longer bonds may be left out.", "In our tests on nine oxides of Zn, Cd or main-group metals, DD-RSH-CAM's gap was always wider than the measured one, by 0.7 eV on average. So this gap may be too wide, and levels may lie nearer one edge or both than is given.", "The remaining notes are on the crystal's structure and ground state.", "Dy is calculated as trivalent, with its 4f electrons held in the core, so their moment and levels are left out. Its PAW file is pslibrary's, regenerated with an added f projector that was set by agreement with VASP.", "The gap in r²SCAN is usually too narrow, but the 4f levels that are left out, above all Pr's and Tb's, can really lie inside a wide gap, and make the real one narrower still."], "caution": "Some of these results are doubtful; see the notes after them.", "structure": {"cell": {"a": 13.91, "b": 3.486, "c": 8.596, "beta": 100.07}, "sites": [["Dy", "4i", 0.135, 0, 0.487], ["Dy", "4i", 0.1907, 0, 0.1373], ["Dy", "4i", 0.4669, 0, 0.1869], ["O", "2a", 0, 0, 0], ["O", "4i", 0.0287, 0, 0.6564], ["O", "4i", 0.2941, 0, 0.3764], ["O", "4i", 0.3251, 0, 0.0299], ["O", "4i", 0.3721, 0, 0.7175]], "relaxed_in": "r²SCAN", "starting_structure": "a calculated one from the Open Quantum Materials Database"}, "values": {"host_band_gap_eV": 6.83, "stable_charges": [1, 0, -2], "transition_levels": [{"charges": "+1/0", "above_valence_band_eV": 0.75, "below_conduction_band_eV": 6.08}, {"charges": "0/-2", "above_valence_band_eV": 3.39, "below_conduction_band_eV": 3.44}]}, "ground_state": {"method": "r²SCAN", "program": "our DFT code", "energy_above_hull_meV_per_atom": 27, "magnetic_order_without_4f_moments": "none"}, "notes_on_the_results": {"notes": ["As the Fermi level rises through the gap, the defect's charge goes from +1 to 0, then −2. (+1/0) lies 0.75 eV above the valence-band top and 6.08 eV below the conduction-band bottom. (0/−2) lies 3.39 eV above the valence-band top and 3.44 eV below the conduction-band bottom. It takes more than one electron at once (negative U), and there the charge −1 lies 0.25 eV higher.", "Counting from the valence-band top, the study from r²SCAN's energies, in HSE06's gap of 5.6 eV, has (+1/0) at 0.73 eV; (0/−2) at 2.34 eV. That puts (+1/0) 4.83 eV and (0/−2) 3.22 eV below HSE06's conduction-band bottom. Not all of that study's levels are settled.", "At a charge of −2, it has 6 Dy at 2.33 to 2.46 Å and 8 O at 2.46 to 2.85 Å. At a charge of 0, it has 1 O at 1.49 Å, and one O atom has moved 0.7 Å away from it. At a charge of +1, with one unpaired electron and 57% of the atoms' spin on two O, it has 1 O at 1.45 Å, and one O atom has moved 0.7 Å away from it.", "At a charge of +1, DD-RSH-CAM leaves a force of 4.1 eV/Å, net of any in the perfect cell, on an atom, so that state might gain up to some tenths of an eV by relaxing.", "The remaining notes are on the crystal's structure and ground state.", "The crystal lies 27 meV per atom above another structure of this formula, one from the Materials Project in space group Ia-3."]}, "run_times": {"this_property": ["Our DFT code, r²SCAN DFPT permittivity and Born charges with their ground state (15 atoms, 60 k-points, 80-point k-mesh for the field's response in a reduced basis, 192-point k-mesh for the sum of the electric susceptibility): 1.7 min on 16 vCPUs (AMD EPYC).", "Our DFT code, RPA@r²SCAN dielectric matrix at one q-point with its ground state (15 atoms, 3 k-points, 856 empty bands, 150 eV screening cutoff): 15 s on 16 vCPUs (AMD EPYC).", "Our DFT code, DD-RSH-CAM single point (15 atoms, 36 k-points): 59 s on 16 vCPUs (AMD EPYC).", "Our DFT code, DD-RSH-CAM's screened stand-in single point with band energies (15 atoms, 36 k-points, bands at 4 k-points): 1.8 min on 16 vCPUs (AMD EPYC).", "Our DFT code, r²SCAN single point (15 atoms, 60 k-points): 9 s on 4 vCPUs (AMD EPYC).", "Our DFT code, HSE06 single point with band energies (15 atoms, 36 k-points, bands at 4 k-points): 94 s on 16 vCPUs (AMD EPYC).", "Our DFT code, r²SCAN single point with band energies (15 atoms, 108 k-points, bands at 4 k-points): 11 s on 4 vCPUs (AMD EPYC).", "Our DFT code, r²SCAN DFPT Γ-point phonons, permittivity and Born charges with their ground state (15 atoms, 60 k-points, 80-point k-mesh for the field's response in a reduced basis, 192-point k-mesh for the sum of the electric susceptibility): 12 min on 16 vCPUs (Intel Xeon).", "pydefect, finite-size charge corrections, 21 runs: 2 to 3 s each on 4 vCPUs, summing to 51 s.", "Its runs, timed or not, include those on the perfect crystal, and the semilocal search for the defect's structures."]}}